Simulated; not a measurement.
{"formula": "HgAl2Se4", "space_group": "Fd-3m", "property": "dielectric response", "method": {"name": "r²SCAN perturbation theory, at 0 K", "program": "dft", "known_error": "In our tests against measurements, in r²SCAN, electronic permittivities of main-group and closed-shell compounds were typically 4% too high (65 crystals), and static ones under 20 were 4% off (85, mostly measured at room temperature)."}, "notes": ["In our tests on crystals that have gaps under 1.5 eV and no Pb or Bi, the electronic permittivity was up to 40% off.", "The indices and the reflectance, at normal incidence, hold well below the gap and above the vibrations, and the polarisability is by Clausius and Mossotti's relation.", "Tensors have x along a and y in the plane of a and b, and a Born tensor is that of the atom at its site's listed position, with a row for each direction of the field.", "The listed frequencies are harmonic, at Γ and transverse, with each degenerate set given once. Stability away from Γ wasn't calculated.", "The values leave out spin–orbit coupling.", "The remaining notes are on the crystal's structure and ground state.", "A real form can lie above another if it is made at high pressure or temperature. DFT can also misrank two forms, as r²SCAN puts rutile above anatase, and hcp Co above bcc.", "With spin–orbit coupling a gap in r²SCAN is usually too narrow, so it needn't be nearer the real one than the gap without."], "caution": "Some of these results are doubtful; see the notes after them.", "values": {"static_permittivity": 15.9, "electronic_permittivity": 8.7, "ionic_permittivity": 7.24, "refractive_index": 2.95, "principal_refractive_indices": [2.949, 2.949, 2.949], "birefringence": 0.0, "reflectance_below_the_gap": 0.244, "electronic_polarisability_Å3_per_formula_unit": 27.7, "static_permittivity_tensor": [[15.9, 0, 0], [0, 15.9, 0], [0, 0, 15.9]], "electronic_permittivity_tensor": [[8.7, 0, 0], [0, 8.7, 0], [0, 0, 8.7]], "born_charges_e": [{"site": "Hg", "mean": 2.96}, {"site": "Al", "mean": 3.25, "tensor": [[3.25, 0.31, 0.31], [0.31, 3.25, 0.31], [0.31, 0.31, 3.25]]}, {"site": "Se", "mean": -2.37, "tensor": [[-2.37, -0.3, -0.3], [-0.3, -2.37, -0.3], [-0.3, -0.3, -2.37]]}], "infrared_active_frequencies_cm-1": [52, 181, 273, 348], "permittivity_that_each_adds": [2.43, 0.96, 3.41, 0.44], "other_optical_frequencies_cm-1": [59, 90, 111, 130, 137, 152, 203, 220, 223, 231, 241, 371], "highest_polar_longitudinal_frequency_cm-1": 367}, "structure": {"origin_choice": 2, "cell": {"a": 10.89}, "sites": [["Hg", "8a", 0.125, 0.125, 0.125], ["Al", "16d", 0.5, 0.5, 0.5], ["Se", "32e", 0.2642, 0.2642, 0.2642]], "relaxed_in": "r²SCAN", "starting_structure": "a calculated one from the Materials Project"}, "ground_state": {"method": "r²SCAN", "program": "dft", "energy_above_hull_meV_per_atom": 55, "magnetic_order": "none"}, "notes_on_the_results": {"notes": ["The k-mesh may be coarse for the vibrations. It wasn't refined further, since a small error in their forces would change the static permittivity by under 4%.", "The least direct gap is only 0.95 eV in r²SCAN, whose gaps are usually too narrow, so the electronic permittivity and the figures that grow with it may be too large. In our tests r²SCAN's ε∞ was 7% above measurement in GaAs, but 29% in Cu₂O, whose band edge has d states.", "Of the 7.24 that the ions add to the mean permittivity, 3.41 comes from the vibration at 273 cm⁻¹ (kinetic energy 84% Al and 16% Se), 2.43 from that at 52 cm⁻¹ (50% Hg and 41% Se) and 0.96 from that at 181 cm⁻¹ (80% Se and 14% Hg). The polar vibrations' mean frequency, weighted by what each adds and taken over inverse squares, is 86 cm⁻¹.", "The lowest optical vibration's kinetic energy is 50% Hg and 41% Se, and the highest one's 97% Al.", "The structure's symmetry forbids piezoelectricity.", "The remaining notes are on the crystal's structure and ground state.", "The crystal lies 55 meV per atom above another structure of this formula, a measured one (COD 1537368) in space group I-4.", "Without spin–orbit coupling, a narrow gap in r²SCAN of a compound of Sb, Te, Hg or Tl can be too wide as well as too narrow."]}, "run_times": {"this_property": ["r²SCAN DFPT Γ-point phonons, permittivity and Born charges with their ground state (14 atoms, 4×4×4 k-mesh, further k-points of its own for the field's response): 50 s on 16 vCPUs (Intel Xeon)."]}}